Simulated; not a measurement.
{"formula": "Dy3InS6", "space_group": "Pnnm", "property": "surface energy and band edges", "of": {"face": "(1 1 0)", "terminations": ["In2S3 (out of In2S4), with S at 1.08 Å beneath it as cut", "S (out of In2S4), with S at 1.01 Å beneath it as cut"]}, "method": {"name": "r²SCAN on a slab, with HSE06 for the band edges that are marked so", "program": "our DFT code", "known_error": "In our tests on ten faces, ionisation energies were on average 0.4 eV off in HSE06 and 0.8 in r²SCAN, and up to 1.1 and 1.7 too low (MgO), and seven faces' affinities 0.3 and 0.4 eV off on average, and up to 0.9 and 1.2; the surface energy is untested."}, "notes": ["The band edges are the crystal's own, and leave out the face's states in the gap, which either side may hold.", "The cut shares one plane's atoms unevenly between the two sides, and a face that ends in a whole plane can have very different values.", "The cut breaks 11.0 Dy–S (2.72 to 3.03 Å) and 5.5 In–S (2.45 to 2.72 Å) bonds per nm², for the two new faces together.", "The slab's two sides differ, so its energy and stress are their means, and any pair of numbers is in the order of the terminations.", "The band edges leave out the 4f levels of Dy, which may really lie in the gap and set the ionisation energy or the affinity.", "The slab is bare and stoichiometric. A learned potential (PET-OMat) chose its cut and starting positions, from which r²SCAN relaxed it, with its middle held. A reconstruction may have been missed.", "The remaining notes are on the crystal's structure and ground state.", "Dy is calculated as trivalent, with its 4f electrons held in the core, so their moment and levels are left out. Its PAW file is pslibrary's, regenerated with an added f projector that was set by agreement with VASP.", "The gap in r²SCAN is typically 20 to 30% too narrow, by our tests."], "caution": "Some of these results are doubtful; see the notes after them.", "structure": {"cell": {"a": 13.472, "b": 16.448, "c": 3.837}, "sites": [["Dy", "4g", 0.249, 0.107, 0], ["Dy", "4g", 0.3105, 0.854, 0], ["Dy", "4g", 0.4609, 0.2757, 0], ["In", "2a", 0, 0, 0], ["In", "2c", 0, 0.5, 0], ["S", "4g", 0.1125, 0.2538, 0], ["S", "4g", 0.1117, 0.8823, 0], ["S", "4g", 0.1821, 0.713, 0], ["S", "4g", 0.1922, 0.4794, 0], ["S", "4g", 0.4038, 0.5865, 0], ["S", "4g", 0.48, 0.1049, 0]], "relaxed_in": "r²SCAN", "starting_structure": "a calculated one from the Materials Project", "slab": {"atoms": 160, "thickness_A": 20.8, "surface_cell": {"a": 7.67, "b": 21.26, "gamma": 90.0}}}, "values": {"mean_surface_energy_J_per_m2": 0.79, "ionisation_energy_eV": [6.5, 6.0], "electron_affinity_eV": [5.17, 4.67], "ionisation_energy_hse06_eV": [6.83, 6.34], "electron_affinity_hse06_eV": [5.03, 4.54], "filled_surface_states_above_valence_top_eV": 0.76, "mean_tensile_surface_stress_averaged_over_directions_N_per_m": 1.1, "outer_atoms_move_out_from_slab_middle_A": [{"S": {"least": 0.04, "greatest": 0.84}, "In": {"least": -0.3, "greatest": 0.29}}, {"S": -0.11}]}, "ground_state": {"method": "r²SCAN", "program": "our DFT code", "energy_above_hull_meV_per_atom": 5, "magnetic_order_without_4f_moments": "none"}, "notes_on_the_results": {"notes": ["Relaxing forms new S–S bonds of 2.16 Å.", "It moves S atoms by up to 1.1 Å, so the values are of a face that has rearranged, and may no longer end as it was cut.", "Another cut of this face, which the learned potential puts about as low or lower, wasn't calculated to the end or failed a check.", "The remaining notes are on the crystal's structure and ground state.", "The crystal's relaxation began in space group P2_12_12 with 40 atoms in the primitive cell, and ended within 0.03 Å of the higher symmetry of space group Pnnm."]}, "run_times": {"this_property": ["The learned potential PET-OMat, first guess at the structure, which DFT may not use (40 atoms): 11 s on 4 vCPUs (AMD EPYC).", "The learned potential PET-OMat, screening and relaxations of candidate slabs, 4 runs: from 3.8 min (at most 200 atoms, 1 face) to 10 min (at most 128 atoms, 10 faces) on 16 vCPUs (AMD EPYC), summing to 24 min.", "Our DFT code, r²SCAN relaxation in a fixed cell, 8 runs (cell with vacuum): from 41 s (40 atoms, 10 k-points, 5 steps) to 6.8 min (160 atoms, 6 k-points, 8 steps) on 16 vCPUs, summing to 16 min.", "Our DFT code, r²SCAN single point, 22 runs: from 16 s (40 atoms, 12 k-points, cell with vacuum) to 9.4 min (80 atoms, 45 k-points, cell with vacuum) on 16 vCPUs, summing to 36 min.", "Our DFT code, r²SCAN single point, 2 runs (40 atoms): 25 s (18 k-points) and 27 s (4 k-points, cell with vacuum) on 4 vCPUs (AMD EPYC).", "Our DFT code, r²SCAN single point (160 atoms, 24 k-points, cell with vacuum): 7.0 min on 32 vCPUs (AMD EPYC).", "Our DFT code, r²SCAN single point with band energies, 5 runs: from 15 s (40 atoms, 24 k-points, bands at 1 k-point) to 7.8 min (160 atoms, 8 k-points, bands at 11 k-points, cell with vacuum) on 16 vCPUs (AMD EPYC), summing to 19 min.", "Our DFT code, r²SCAN single point with band energies (40 atoms, 10 k-points, bands at 1 k-point): 26 s on 4 vCPUs (AMD EPYC).", "Our DFT code, HSE06 single point with band energies (40 atoms, 10 k-points, bands at 2 k-points): 5.6 min on 32 vCPUs (AMD EPYC).", "Our DFT code, HSE06 single point, 2 runs (40 atoms, cell with vacuum): 12 min (4 k-points) and 31 min (10 k-points) on 16 vCPUs (AMD EPYC).", "Our DFT code, HSE06 single point, 2 runs (80 atoms, cell with vacuum): 28 min (3 k-points) and 77 min (6 k-points) on 32 vCPUs (AMD EPYC).", "Together these used 99 vCPU-hours.", "These runs were for 5 cuts of its faces together."]}}